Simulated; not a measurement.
{"formula": "Ca9CdO10", "space_group": "C2/m", "property": "point defect", "of": {"defect": "interstitial O"}, "method": {"name": "HSE06 supercell at one k-point, with the atoms held where r²SCAN left them after a search in PBEsol, and corrected for its size", "program": "VASP 6.6.1, with our DFT code for the band gap and the permittivities, and pydefect 0.10.1 for the correction"}, "notes": ["Each charge's spin was chosen at a k-point that splits degenerate levels, and in PBEsol unless another came close there, so a higher one may be the true one. Only its likeliest places were calculated, so a lower one may have been missed. Only the nearest neighbours are listed, so longer bonds may be left out.", "The remaining notes are on the crystal's structure and ground state.", "The gap in r²SCAN is typically 20 to 30% too narrow, by our tests."], "caution": "Some of these results are doubtful; see the notes after them.", "values": {"host_band_gap_eV": 5.09, "stable_charges": [1, 0, -2], "transition_levels": [{"charges": "+1/0", "above_valence_band_eV": 0.32, "below_conduction_band_eV": 4.77}, {"charges": "0/-2", "above_valence_band_eV": 3.44, "below_conduction_band_eV": 1.65}]}, "structure": {"cell": {"a": 5.859, "b": 16.909, "c": 5.859, "beta": 109.48}, "sites": [["Ca", "2a", 0, 0, 0], ["Ca", "4g", 0, 0.2006, 0], ["Ca", "4g", 0, 0.4008, 0], ["Ca", "4h", 0, 0.0994, 0.5], ["Ca", "4h", 0, 0.301, 0.5], ["Cd", "2d", 0, 0.5, 0.5], ["O", "4i", 0.2477, 0, 0.7522], ["O", "8j", 0.2481, 0.1006, 0.248], ["O", "8j", 0.2501, 0.1998, 0.75]], "relaxed_in": "r²SCAN", "starting_structure": "a guess, made by putting other elements into another crystal's structure, and relaxing or resizing it with learned potentials"}, "ground_state": {"method": "r²SCAN", "program": "our DFT code", "energy_above_hull_meV_per_atom": 0, "magnetic_order": "none"}, "notes_on_the_results": {"notes": ["Charges from +2 to −2 were calculated, in a supercell of 60 atoms whose images lie 9.6 Å apart. There, at one mean-value k-point, away from Γ, VASP relaxed 17 defect structures with PBEsol, and then, with r²SCAN, the best at each charge that the defect held. A relaxation stops, often at its first step in the second functional, once it is predicted to gain under 4 meV more in the first or 8 meV in the second, and that gain is counted. One that runs out of steps may have up to 50 meV left. The size correction (after Kumagai and Oba) uses a static permittivity of 14.3.", "VASP then ran HSE06 on five of the defect's structures and on the perfect cell, with the atoms held. Those are the states that were stable in r²SCAN or might become so, and the hybrid hasn't tested any other charge. The valence-band top is the perfect cell's highest level, moved by r²SCAN's step from its k-point to the true top, and the gap of 5.1 eV is HSE06's by our DFT code.", "As the Fermi level rises through the gap, the defect's charge goes from +1 to 0, then −2. (+1/0) lies 0.32 eV above the valence-band top and 4.77 eV below the conduction-band bottom. (0/−2) lies 3.44 eV above the valence-band top and 1.65 eV below the conduction-band bottom. It takes more than one electron at once (negative U), and there the charge −1 lies 0.35 eV higher.", "Counting from the valence-band top, the study from r²SCAN's energies, in the same gap, has (+1/0) at 0.68 eV; (0/−2) at 3.32 eV.", "At a charge of −2, it has 1 Cd at 2.03 Å and 3 Ca at 2.10 Å. At a charge of 0, it has 1 O at 1.47 Å. At a charge of +1, with one unpaired electron and 84% of the atoms' spin on four O, it has 1 O at 1.42 Å.", "At a charge of +2, HSE06 leaves a force of 2.0 eV/Å, net of any in the perfect cell, on an atom of a localised state that misses being stable by 0.24 eV, so that state might gain up to some tenths of an eV by relaxing.", "HSE06 often makes so wide a gap too narrow, by a few tenths of an eV or, in the widest, by over 2 eV, so levels may lie further from one edge or both than is given, and one just inside the true gap may be missed."], "on_the_method": {"known_error": "This sort of defect wasn't checked systematically, but donors' levels deeper than 0.1 eV were 0.3 eV from measured ones on average, and anion vacancies' 0.5 eV."}}, "run_times": {"this_property": ["Our DFT code, r²SCAN single point (20 atoms, 40 k-points): 22 s on 4 vCPUs (Intel Xeon).", "Our DFT code, HSE06 single point with band energies (20 atoms, 24 k-points, bands at 4 k-points): 3.2 min on 16 vCPUs (Intel Xeon).", "Our DFT code, r²SCAN single point with band energies (20 atoms, 75 k-points, bands at 4 k-points): 43 s on 4 vCPUs (Intel Xeon).", "Our DFT code, r²SCAN DFPT Γ-point phonons, permittivity and Born charges with their ground state (20 atoms, 40 k-points, further k-points of its own for the field's response): 29 s on 16 vCPUs (AMD EPYC).", "pydefect, finite-size charge corrections, 20 runs: 1 to 4 s each on 4 vCPUs, summing to 57 s.", "Its runs, timed or not, include those on the perfect crystal, and the semilocal search for the defect's structures."]}}